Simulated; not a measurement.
{"formula": "Ta3VO8", "space_group": "Cm", "property": "orbital make-up of the electronic states", "method": {"name": "r²SCAN+U (U = 1 eV on V), with Löwdin's projections of the states", "program": "our DFT code", "known_error": "In our tests on eleven compounds of Cr to Ni, VASP's U, which acts on other orbitals than our DFT code's, gave the d states 1 to 9 points more of the valence edge, in one made the lowest empty state another band's, and moved the d states' centre up by up to 0.4 eV and the anion's p down by up to 0.6 in the five where those were compared, while another choice of orbitals often changes a share by 10 to 60% of itself."}, "notes": ["Our DFT code projects the states on free atoms' orbitals, made orthogonal by Löwdin's method, and our own script averages over energy, so counts and shares are approximate.", "A shell's centre is the mean energy of the middle 80% of its filled states, over all its element's atoms, and its marks are the means around their 10% and 90% points. Its count includes its share of the bonds, so a formally empty shell has one too.", "What a shell has below the lowest energy that is counted, as in the 2s bands of N, O and F, is left out, so its count can be short.", "Energies are from the Fermi level, and states are counted down to −12 eV. A shell may have gaps between its marks, so its centre is a mean and needn't be a level. Weight in a distant band can pull a mark far out, and the centre too.", "The U lowers the filled states of the shell that it acts on and raises the empty ones, so these figures depend on its size.", "Densities of states are of both spins, and are converged to about 5%, except beside narrow peaks and in dips. Those at the Fermi level are averaged over about 0.1 eV, so beside a steep edge they take in its tail.", "The rest of the states lies in shells that aren't named, such as most elements' outer s, or in no orbital, as between the atoms. Most metals' empty p shells aren't projected on, so their neighbours' counts and shares take in part of that weight.", "These states are calculated without spin–orbit coupling, which would split Ta 5d.", "The remaining notes are on the crystal's structure and ground state.", "r²SCAN+U can choose the wrong magnetic order, or give one to a crystal that really has none."], "caution": "The crystal's structure or ground state is in some doubt; see the notes after the results.", "structure": {"cell": {"a": 12.37, "b": 4.004, "c": 6.695, "beta": 106.72}, "sites": [["Ta", "2a", 0, 0, 0], ["Ta", "2a", 0.1054, 0, 0.5918], ["Ta", "2a", 0.3169, 0, 0.0196], ["V", "2a", 0.4146, 0, 0.6052], ["O", "2a", 0.0642, 0, 0.2916], ["O", "2a", 0.1494, 0, 0.9386], ["O", "2a", 0.2625, 0, 0.673], ["O", "2a", 0.3531, 0, 0.2974], ["O", "2a", 0.4785, 0, 0.9572], ["O", "2a", 0.586, 0, 0.5971], ["O", "2a", 0.8287, 0, 0.9802], ["O", "2a", 0.9556, 0, 0.669]], "relaxed_in": "r²SCAN+U (U = 1 eV on V)", "starting_structure": "a calculated one from the Alexandria database"}, "values": {"filled_shells": {"Ta 5d": {"electrons_per_atom": 2.5, "centre_eV": -6.87, "lower_mark_eV": -8.9, "upper_mark_eV": -1.6}, "V 3d": {"electrons_per_atom": 3.4, "centre_eV": -1.86, "lower_mark_eV": -6.8, "upper_mark_eV": -0.5}, "O 2p": {"electrons_per_atom": 4.9, "centre_eV": -6.29, "lower_mark_eV": -8.6, "upper_mark_eV": -4.5}}, "states_at_the_fermi_level_per_eV_per_atom": 0.095, "mean_states_per_eV_per_atom_in_ranges_from_the_fermi_level": {"−1.5 to 0 eV": 0.22, "−0.3 to 0 eV": 0.077, "0 to 0.3 eV": 0.2, "0 to 1.5 eV": 0.34}, "shares_at_the_fermi_level_percent": {"Ta 5d": 77, "O 2p": 16, "V 3d": 3, "the rest": 3}, "states_at_the_fermi_level_per_eV_per_atom_of_its_element": {"Ta 5d": 0.3, "V 3d": 0.038, "O 2p": 0.023}}, "ground_state": {"method": "r²SCAN+U", "program": "our DFT code", "energy_above_hull_meV_per_atom": 95, "magnetic_order": "antiferromagnetic"}, "notes_on_the_results": {"notes": ["Within 1.5 eV of the Fermi level the density of states, per eV and atom and averaged over about 0.1 eV, is highest (0.70) at −0.75 eV. It stays above half of that from −0.93 to −0.48 eV. Unaveraged, it is under 0.002, as in a gap or a very light band, from about −4.07 to −1.32 eV.", "The remaining notes are on the crystal's structure and ground state.", "The electrons with a U may settle in several states, and this is the lowest that a search found in this cell.", "The crystal comes out as a metal with its U, which suits insulators: a U favours moments, and an order of charges or orbitals that would open a gap can be missed."]}, "run_times": {"this_property": ["Our DFT code, r²SCAN+U single point with density of states (24 atoms, 180 k-points, 1,210-point k-mesh for the density of states, spin-polarised): 5.5 min on 16 vCPUs (AMD EPYC)."]}}